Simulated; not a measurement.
{"material": "amorphous Si₁₁Ga₅Te₈₄", "family": "chalcogenide glasses", "design": {"Ge": 0, "As": 0, "Sb": 0, "Si": 11, "Ga": 5, "chalcogens": {"Te": 100}}, "nominal_atomic_percent": {"Si": 11, "Ga": 5, "Te": 84.0}, "method": "A learned potential (a NEP fitted to r²SCAN-D3) cooled 16 melts of about 400 atoms from 1400 K at 0.5 K/ps in LAMMPS. The melts were cooled under 0.1 GPa, which was then released. The densities and neighbours are the potential's, at 300 K, over the 16 that stayed amorphous. The mean coordination counts an atom's neighbours, which lie within 1.18 times the sum of the covalent radii. The neighbours are counted in the same way. The rest are means over small cells, which the potential quenched faster. r²SCAN-D3 in the DFT code relaxed the atoms without spin, in a cell whose volume the potential had set, and HSE06 was run on the result. A gap lies between a cell's highest filled and lowest empty levels at Γ. The gap without tail states leaves about four orbitals per hundred atoms out of each band. The formation energy is from the elements' crystals, with no correction. The quench is many orders of magnitude faster than any real melt's, and the glass has no hydrogen or pores, so a deposited film may be denser or lighter. This composition may crystallise or unmix when it is really melted. In tests r²SCAN-D3 lowered the potential's resting cells by 20 to 75 meV/atom, so the potential's structures are approximate.", "check_against_measurements": {"summary": "This method's density was compared with 44 bulk chalcogenide glasses. It was 5% low on average and 12% low at worst, and a change between any two was off by 4.4% (root mean square). Between like glasses of one series it did no better than keeping the volume of an atom constant. The error follows the composition, for a reason that is unchecked. Ge–As–Se glasses with at most 25% Ge and at least 60% Se were 6 to 10% too light and GeS₂ 12%, while selenides with 33 to 40% Ge were within 2%, glasses with Ga within about 3%, and tellurides 0 to 5% too light. The number density is the same quantity over the known mean mass, so it has the same errors. No deposited film was compared, and nor was any gap, formation energy or coordination number.", "properties": {"density": {"bar": "met", "least_change_taken_as_resolved": "13%"}, "number density": {"bar": "met", "least_change_taken_as_resolved": "13%"}}}, "density_g_per_cm3": {"mean": 5.243, "standard_error": 0.004}, "atoms_per_nm3": {"mean": 27.753, "standard_error": 0.023}, "mean_coordination": {"mean": 2.558, "standard_error": 0.008}, "formation_energy_ev_per_atom": {"mean": 0.033, "standard_error": 0.004}, "r2scan_gap_ev": {"mean": 0.286, "standard_error": 0.054}, "r2scan_gap_without_tail_states_ev": {"mean": 0.906, "standard_error": 0.055}, "hse06_gap_ev": {"mean": 0.417, "standard_error": 0.071}, "hse06_gap_without_tail_states_ev": {"mean": 1.215, "standard_error": 0.069}, "each_glass_density_g_per_cm3": [5.248, 5.237, 5.236, 5.251, 5.232, 5.244, 5.24, 5.214, 5.263, 5.238, 5.277, 5.276, 5.227, 5.23, 5.244, 5.226], "neighbours": {"Ga": {"Si": {"number": 0.006, "distance_angstrom": 2.446}, "Te": {"number": 3.994, "distance_angstrom": 2.65}}, "Si": {"Ga": {"number": 0.003, "distance_angstrom": 2.446}, "Si": {"number": 0.128, "distance_angstrom": 2.348}, "Te": {"number": 3.869, "distance_angstrom": 2.538}}, "Te": {"Ga": {"number": 0.238, "distance_angstrom": 2.65}, "Si": {"number": 0.507, "distance_angstrom": 2.538}, "Te": {"number": 1.539, "distance_angstrom": 2.897}}}, "small_cells": {"asked": 6, "relaxed": 6, "with_hse06": 6, "whose_relaxation_ended_early": 0, "with_crystalline_order": 0}, "run_times": ["a learned potential's quench at 0.5 K/ps in LAMMPS, 4 melts to a run, 4 runs (400 atoms): 5,116 to 5,162 s each on 4 vCPUs (AMD EPYC).", "a learned potential's quench of 6 small cells in LAMMPS (81 atoms): 170 s on 4 vCPUs (AMD EPYC).", "r²SCAN-D3 relaxation, 6 runs (81 atoms): 327 to 973 s each on 16 vCPUs (AMD EPYC, Intel Xeon).", "r²SCAN-D3 single point, 6 runs (81 atoms): 10 to 16 s each on 16 vCPUs (AMD EPYC).", "HSE06 single point, 6 runs (81 atoms): 29 to 43 s each on 16 vCPUs (AMD EPYC)."]}